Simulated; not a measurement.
{"material": "LaAu", "space_group": "Cmcm (63)", "method": "Plane-wave PAW DFT in our DFT code, on a perfect, fully ordered crystal, which may really be disordered, or stable only at another pressure or temperature. The main method, r²SCAN, relaxed it at 0 K within its space group, and searched its primitive cell for a lower electronic or magnetic state. Its Fermi surface is in r²SCAN, PBEsol, LAK (the meta-GGA of Lebeda, Aschebrock and Kümmel), HSE06 and r²SCAN with spin–orbit coupling, all from that structure and any moments, with no further search. Spin–orbit coupling is left out unless it's named. The interpolated bands were cut into sheets at a row of energies, for a thermal mean at 295 K, and Chambers's formula was summed over the electrons' semiclassical orbits on them, without magnetic breakdown. Except in any section on phonons, the scattering isn't calculated. Every state is assumed to have either the same mean free path λ or the same relaxation time, whose size then cancels from the weak-field Hall coefficient.", "definitions": "The Hall tensor R is that of E = (R B) × J, and is negative for electrons. Its mean is a third of its trace. The Hall density is 1/|eR|, from that mean, and counts the carriers only for a single round pocket. ρλ is the resistivity times an equal path, and its mean is that of the mean conductivity. The Hall mobility is the size of the mean R over the mean resistivity, so in an anisotropic metal it mixes directions. It's left out where the anisotropy is extreme, or puts it above the mobility for every choice of axes. The ballistic conductance is per area of the named plane. x lies along a, y in the plane of a and b, and z at right angles to both.", "tests": "Our tests, as shares of a Hall tensor's largest component (or of 0.5e-10 m³/C, if that is more), for assumed scattering: in the main method, finer meshes and sheets moved about 4,000 metals' tensors at 0 K by a median 0.3%, about one in 100 by over 10%, and the worst by 56%. Our own sum over the triangles stands in for the orbits where the usual sheets failed, where ρλ differs over tenfold between directions, or where the tensors at 0 and 295 K lie very far apart. In PBEsol, VASP with BoltzTraP2 repeated 131 cells of up to 8 atoms within a median 2.5% for equal paths and 5% for equal times, though a tenth were over about 20% off, and the worst 73%. The finer settings moved the mean transverse magnetoresistance at 100 T nm by a median 0.3% of itself and up to 20%, where it's over 0.001%. HSE06's k-mesh is twice as coarse as the others', and neither it nor the phonons' meshes were tested.", "lab_check": "Our Hall coefficients missed their lab check, which was fixed beforehand for equal paths. In 15 nonmagnetic compounds at room temperature, two of them silicides and none an aluminide, the main method's differed from the measured ones by a median 59%, with one sign wrong, and 5 of 14 elements' signs were wrong too. For equal times the compounds' differed by 57%, with no sign wrong. With the phonons' own scattering they differed by 39%, with no sign wrong, in the 14 that gave a value. Most of the measurements are of films or were read off figures, and three doubtful ones were left out. Other studies of three of our worst misses, which we looked for only afterwards, differ from those used by up to tenfold and lie nearer to ours, so these figures may overstate our errors up to twofold.", "series": ["The Au–La system: Hall coefficients", "Crystals in Cmcm with 2 Au and 2 X in the primitive cell: Hall coefficients", "Crystals in Cmcm with 2 La and 2 X in the primitive cell: Hall coefficients"], "doubts": ["Some of these results are doubtful; see the notes after them."], "with_the_phonons'_scattering": {"method": "The linearised Boltzmann equation was solved at 295 K, at each functional's own 0 K lattice and without spin–orbit coupling, with harmonic phonons and their couplings from density-functional perturbation theory. It leaves out thermal expansion, anharmonicity, defects and all other scattering. The mean free path is ρλ over the resistivity, averaged over three axes.", "by_method": {"r²SCAN": {"Hall_coefficient_1e-10_m3_C": {"field along a": -2.08, "field along b": -2.59, "field along c": -2.19, "mean": -2.29}, "resistivity_uohm_cm": {"along a": 21.8, "along b": 26.6, "along c": 22.6, "mean": 23.5}, "mean_free_path_nm": 6.98, "Hall_mobility_cm2_V_s": 9.7, "cell_lengths_A": [3.994, 11.546, 4.812]}, "PBEsol": {"Hall_coefficient_1e-10_m3_C": {"field along a": -2.87, "field along b": -3.14, "field along c": -2.19, "mean": -2.73}, "resistivity_uohm_cm": {"along a": 23.1, "along b": 24.7, "along c": 22.6, "mean": 23.5}, "mean_free_path_nm": 6.85, "Hall_mobility_cm2_V_s": 12.0, "cell_lengths_A": [3.937, 11.375, 4.756]}, "RPBE": {"Hall_coefficient_1e-10_m3_C": {"field along a": -3.02, "field along b": -3.46, "field along c": -2.91, "mean": -3.13}, "resistivity_uohm_cm": {"along a": 26.8, "along b": 28.0, "along c": 26.6, "mean": 27.1}, "mean_free_path_nm": 6.16, "Hall_mobility_cm2_V_s": 12.0, "cell_lengths_A": [4.051, 11.653, 4.91]}}, "the_resistivity's_lab_check": "This method missed its lab check. At room temperature the main method differed from the measured phonon-limited resistivities of 10 compounds by a factor of 1.6 on average (7 too low). Studies of one compound can differ by 70%. It differed from 16 less certain values, most of which include defects' resistance, by a factor of 1.9 on average (15 too low)."}, "Hall_coefficient_at_295_K_for_assumed_scattering_1e-10_m3_C": {"r²SCAN": {"equal_mean_free_paths": {"field along a": 1.08, "field along b": -0.36, "field along c": 2.06, "mean": 0.927}, "equal_relaxation_times": {"field along a": -2.03, "field along b": -2.37, "field along c": -1.7, "mean": -2.03}}, "PBEsol": {"equal_mean_free_paths": {"field along a": 0.214, "field along b": -0.526, "field along c": 1.82, "mean": 0.501}, "equal_relaxation_times": {"field along a": -2.76, "field along b": -2.87, "field along c": -2.06, "mean": -2.56}}, "LAK": {"equal_mean_free_paths": {"field along a": 1.15, "field along b": 0.278, "field along c": 1.86, "mean": 1.1}, "equal_relaxation_times": {"field along a": -2.4, "field along b": -2.22, "field along c": -1.94, "mean": -2.18}}, "HSE06": {"equal_mean_free_paths": {"field along a": -1.08, "field along b": -1.3, "field along c": 1.36, "mean": -0.343}, "equal_relaxation_times": {"field along a": -3.44, "field along b": -3.39, "field along c": -2.37, "mean": -3.07}}, "r²SCAN with spin–orbit coupling": {"equal_mean_free_paths": {"field along a": -0.29, "field along b": -0.214, "field along c": 1.09, "mean": 0.197}, "equal_relaxation_times": {"field along a": -1.56, "field along b": -1.47, "field along c": -2.0, "mean": -1.68}}}, "its_mean_for_equal_paths": {"sign": "The methods disagree on its sign.", "range_across_methods_1e-10_m3_C": 1.44, "as_percent_of_their_mean_size": 240.0, "equal_times_give_the_opposite_sign_in": ["r²SCAN", "PBEsol", "LAK", "r²SCAN with spin–orbit coupling"]}, "from_that_mean": {"HSE06": {"sign": "as of electrons", "Hall_density_1e22_per_cm3": 18.2, "Hall_density_per_atom": 5.04, "Hall_mobility_for_each_nm_of_path_cm2_V_s": 0.193}}, "by_band_in_r²SCAN_for_equal_paths": {"about": "The bands near the Fermi level, upwards in energy, but for those with next to no part. Two that a screw axis sticks together on a face of the zone count as one.", "bands": [{"percent_of_the_conductivity": 49.5, "part_of_the_mean_Hall_coefficient_1e-10_m3_C": 3.77}, {"percent_of_the_conductivity": 50.5, "part_of_the_mean_Hall_coefficient_1e-10_m3_C": -2.85}]}, "magnetoresistance": {"about": "The rise of the resistivity in a field, in % and to no finer than 0.001, for equal paths. It depends only on the field times the path. A mean is over fields and currents along x, y and z. These values have no lab check.", "transverse_mean": {"r²SCAN": {"100 T nm": 1.6, "1000 T nm": 43.0}, "PBEsol": {"100 T nm": 1.7, "1000 T nm": 45.0}, "LAK": {"100 T nm": 1.7, "1000 T nm": 45.0}, "HSE06": {"100 T nm": 1.6, "1000 T nm": 43.0}, "r²SCAN with spin–orbit coupling": {"100 T nm": 1.3, "1000 T nm": 42.0}}, "longitudinal_mean": {"r²SCAN": {"100 T nm": 0.7, "1000 T nm": 16.0}, "PBEsol": {"100 T nm": 0.83, "1000 T nm": 19.0}, "LAK": {"100 T nm": 0.73, "1000 T nm": 16.0}, "HSE06": {"100 T nm": 0.73, "1000 T nm": 17.0}, "r²SCAN with spin–orbit coupling": {"100 T nm": 0.5, "1000 T nm": 14.0}}, "in_r²SCAN_at_100_T_nm": {"field along x": {"current along x": 0.45, "current along y": 2.2, "current along z": 1.1}, "field along y": {"current along x": 1.7, "current along y": 0.89, "current along z": 1.6}, "field along z": {"current along x": 1.1, "current along y": 1.7, "current along z": 0.78}}}, "Fermi_surface": {"r²SCAN": {"rho_lambda_1e-16_ohm_m2": {"along a": 14.8, "along b": 17.3, "along c": 17.2, "mean": 16.4}, "mean_speed_1e5_m_s": 5.69, "ballistic_conductance_1e15_S_m2": {"(001)": 0.434, "(100)": 0.461, "(010)": 0.437, "(110)": 0.473, "(101)": 0.488, "(011)": 0.432, "(111)": 0.479}}, "PBEsol": {"rho_lambda_1e-16_ohm_m2": {"along a": 15.3, "along b": 16.3, "along c": 17.2, "mean": 16.2}, "mean_speed_1e5_m_s": 5.28, "ballistic_conductance_1e15_S_m2": {"(001)": 0.438, "(100)": 0.455, "(010)": 0.455, "(110)": 0.469, "(101)": 0.483, "(011)": 0.439, "(111)": 0.475}}, "LAK": {"rho_lambda_1e-16_ohm_m2": {"along a": 15.1, "along b": 17.1, "along c": 17.3, "mean": 16.5}, "mean_speed_1e5_m_s": 5.6, "ballistic_conductance_1e15_S_m2": {"(001)": 0.432, "(100)": 0.455, "(010)": 0.439, "(110)": 0.467, "(101)": 0.483, "(011)": 0.431, "(111)": 0.475}}, "HSE06": {"rho_lambda_1e-16_ohm_m2": {"along a": 15.8, "along b": 18.1, "along c": 19.9, "mean": 17.8}, "mean_speed_1e5_m_s": 6.42, "ballistic_conductance_1e15_S_m2": {"(001)": 0.383, "(100)": 0.434, "(010)": 0.413, "(110)": 0.442, "(101)": 0.446, "(011)": 0.387, "(111)": 0.439}}, "r²SCAN with spin–orbit coupling": {"rho_lambda_1e-16_ohm_m2": {"along a": 16.0, "along b": 19.6, "along c": 18.9, "mean": 18.0}, "mean_speed_1e5_m_s": 5.27, "ballistic_conductance_1e15_S_m2": {"(001)": 0.392, "(100)": 0.425, "(010)": 0.391, "(110)": 0.433, "(101)": 0.447, "(011)": 0.392, "(111)": 0.439}}}, "at_0_K": {"Hall_coefficient_1e-10_m3_C": {"r²SCAN": {"equal_mean_free_paths": {"field along a": 1.45, "field along b": -1.64, "field along c": 2.05, "mean": 0.621}, "equal_relaxation_times": {"field along a": -2.18, "field along b": -3.2, "field along c": -1.74, "mean": -2.38}}}, "largest_change_of_a_component_with_finer_meshes_and_sheets_in_r²SCAN": {"equal_mean_free_paths": {"1e-10_m3_C": 0.006, "percent_of_the_largest_component": 0.3}, "equal_relaxation_times": {"1e-10_m3_C": 0.005, "percent_of_the_largest_component": 0.1}}}, "copper_calculated_likewise": {"Hall_coefficient_at_295_K_1e-10_m3_C": {"with_the_phonons'_scattering": {"r²SCAN": -0.399, "PBEsol": -0.389, "RPBE": -0.477}, "equal_mean_free_paths": {"r²SCAN": -0.357, "PBEsol": -0.358, "LAK": -0.35, "HSE06": -0.375}, "equal_relaxation_times": {"r²SCAN": -0.452, "PBEsol": -0.453, "LAK": -0.444, "HSE06": -0.472}}, "transverse_magnetoresistance_at_100_T_nm_percent": {"r²SCAN": 0.027, "PBEsol": 0.027, "LAK": 0.027, "HSE06": 0.028}}, "structure_in_r²SCAN": {"conventional_cell": {"lengths_A": [3.9937, 11.5459, 4.8116], "angles_deg": [90.0, 90.0, 90.0]}, "primitive_vectors_A": [[1.9969, -5.773, 0.0], [1.9969, 5.773, 0.0], [0.0, 0.0, 4.8116]], "fractional_sites": [["La", 0.8652, 0.1348, 0.25], ["La", 0.1348, 0.8652, 0.75], ["Au", 0.5873, 0.4127, 0.25], ["Au", 0.4127, 0.5873, 0.75]]}, "notes_on_the_results": {"doubts": ["In HSE06 the program warned of a possible lower state, with a gap or unpaired spins, though true metals can get that warning too. None was searched for.", "The mean Hall coefficient's sign depends on the scattering: r²SCAN's for equal paths is the opposite of that for equal times and the phonons' own scattering in r²SCAN, PBEsol and RPBE, and so may be wrong.", "In r²SCAN its bands' parts of the mean Hall coefficient for equal paths nearly cancel, so unequal scattering could change even its sign."]}, "run_times": ["r²SCAN relaxation of the crystal, with a search for lower electronic states, in our DFT code (4 atoms): 88 s on 32 vCPUs (AMD EPYC).", "r²SCAN Fermi sheets at 295 K, with their orbits in a magnetic field, in our DFT code (4 atoms): 256 s on 16 vCPUs (Intel Xeon).", "r²SCAN Fermi sheets at 0 K, with their orbits in a magnetic field, in our DFT code, 2 runs (4 atoms): 66 to 104 s each on 16 vCPUs (Intel Xeon).", "PBEsol Fermi sheets at 295 K, with their orbits in a magnetic field, in our DFT code (4 atoms): 287 s on 16 vCPUs (Intel Xeon).", "LAK Fermi sheets at 295 K, with their orbits in a magnetic field, in our DFT code (4 atoms): 96 s on 16 vCPUs (AMD EPYC).", "HSE06 Fermi sheets at 295 K, with their orbits in a magnetic field, in our DFT code (4 atoms): 245 s on 16 vCPUs (Intel Xeon).", "r²SCAN with spin–orbit coupling Fermi sheets at 295 K, with their orbits in a magnetic field, in our DFT code (4 atoms): 248 s on 16 vCPUs (Intel Xeon).", "r²SCAN phonons and their Hall coefficient, in our DFT code (4 atoms): 1,304 s on 32 vCPUs (AMD EPYC).", "PBEsol relaxation of the crystal, with a search for lower electronic states, in our DFT code (4 atoms): 106 s on 32 vCPUs (Intel Xeon).", "PBEsol phonons and their Hall coefficient, in our DFT code (4 atoms): 493 s on 32 vCPUs (AMD EPYC).", "RPBE relaxation of the crystal, with a search for lower electronic states, in our DFT code (4 atoms): 109 s on 32 vCPUs (Intel Xeon).", "RPBE phonons and their Hall coefficient, in our DFT code (4 atoms): 668 s on 32 vCPUs (AMD EPYC)."]}